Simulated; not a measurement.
{"formula": "Au2Al", "space_group": "Pnma", "property": "pair of antisites", "of": {"defect": "Al and Au on each other's sites", "charge": 0}, "method": {"name": "r²SCAN supercell, relaxed in a fixed cell", "program": "dft", "known_error": "It wasn't checked against measurement; in seven tests a larger cell changed it by up to 0.34 eV, and may change it by more where the two atoms aren't neighbours or leave their sites."}, "notes": ["Two nearby atoms of unlike elements, from among Al and Au, were exchanged in a supercell of 48 atoms that repeats every 9.4 Å, and all atoms were relaxed in the fixed cell.", "An element's sites are numbered in the order in which the structure lists them.", "The values leave out spin–orbit coupling."], "values": {"energy_to_exchange_two_nearby_atoms_eV": 1.05}, "structure": {"cell": {"a": 6.791, "b": 3.256, "c": 8.944}, "sites": [["Au", "4c", 0.085, 0.25, 0.1154], ["Au", "4c", 0.149, 0.25, 0.4235], ["Al", "4c", 0.1335, 0.25, 0.7225]], "relaxed_in": "r²SCAN", "starting_structure": "a calculated one from the Materials Project"}, "ground_state": {"method": "r²SCAN", "program": "dft", "energy_above_hull_meV_per_atom": 0, "magnetic_order": "none"}, "notes_on_the_results": {"notes": ["The cheapest pair is Al–Au1 (2.64 Å), whose exchange takes 1.05 eV.", "The mean distance to the atoms that were nearest to each site goes from 2.74 to 2.82 Å with Au on Al's site and from 2.74 to 2.78 Å with Al on Au1's site.", "A learned potential (PET-OMat) gave DFT its first guesses, and found no other low minimum by pushing the atoms around this pair, leaving aside any in which it goes back. Also relaxed: Al–Au1 (2.69 Å), 0.05 eV higher; Al–Au2 (2.68 Å), 0.06 eV higher; Al–Au2 (2.84 Å), 0.15 eV higher."]}, "run_times": {"this_property": ["The learned potential PET-OMat, relaxations of a supercell with an antisite pair (48 atoms, 4 defect positions): 20 s on 16 vCPUs (Intel Xeon).", "r²SCAN relaxation in a fixed cell, 5 runs (48 atoms, 3×3×3 k-mesh, 4 steps): 3.4 to 6.8 min each on 16 vCPUs, summing to 26 min.", "r²SCAN single point, 4 runs: from 10 s (12 atoms, 864 k-points) to 12 min (48 atoms, 6×6×6 k-mesh) on 16 vCPUs (AMD EPYC), summing to 23 min.", "r²SCAN single point (12 atoms, 108 k-points): 12 s on 4 vCPUs (Intel Xeon).", "Together these used 13 vCPU-hours.", "Its runs, timed or not, include those on the perfect crystal."]}}